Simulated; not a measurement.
{"formula": "Li2In2SiSe6", "space_group": "Cc", "property": "relaxed structure and ground state", "method": {"name": "SCAN", "program": "VASP 6.6.1", "in_general": "The crystal is relaxed with density functional theory in VASP, a plane-wave PAW code, using SCAN, a meta-GGA functional, with spin. DFT starts from a learned potential's guess (PET-MAD or PET-OMat) where that lies near the starting structure, and from the starting structure too where the guess goes far. A few collinear magnetic orders are tried wherever a moment survives, and the relaxation keeps the starting symmetry unless such an order lowers it. All this is at 0 K, for perfectly ordered crystals, without zero-point energy, spin–orbit coupling, a Hubbard U or long-range dispersion forces. VASP gives the energies, forces and stresses, and our own optimiser moves the atoms and the cell, with the stress corrected for the finite cutoff."}, "values": {"volume_Å3_per_atom": 25.67, "density_g_per_cm3": 4.38, "formation_energy_eV_per_atom": -0.871, "band_gap_eV": 1.93, "least_direct_gap_eV": 1.93, "magnetic_order": "none"}, "structure": {"cell": {"a": 12.739, "b": 7.429, "c": 12.681, "beta": 109.75}, "sites": [["Li", "4a", 0, 0.1013, 0], ["Li", "4a", 0.2072, 0.2985, 0.6613], ["In", "4a", 0.0189, 0.4063, 0.3092], ["In", "4a", 0.3428, 0.0666, 0.0062], ["Si", "4a", 0.2727, 0.2318, 0.2495], ["Se", "4a", 0.0148, 0.2555, 0.4931], ["Se", "4a", 0.1983, 0.2602, 0.0616], ["Se", "4a", 0.2034, 0.0186, 0.8012], ["Se", "4a", 0.2258, 0.4788, 0.3288], ["Se", "4a", 0.3941, 0.2332, 0.6197], ["Se", "4a", 0.4604, 0.2482, 0.3028]], "relaxed_in": "SCAN", "starting_structure": "a measured one from the Crystallography Open Database", "before_relaxation": {"space_group": "Cc", "cell": {"a": 12.621, "b": 7.379, "c": 12.58, "beta": 109.7}, "sites": [["Li", "4a", 0, 0.099, 0], ["Li", "4a", 0.2094, 0.312, 0.6569], ["In", "4a", 0.0208, 0.4053, 0.3112], ["In", "4a", 0.3433, 0.0672, 0.0079], ["Si", "4a", 0.2745, 0.2318, 0.2524], ["Se", "4a", 0.0157, 0.2563, 0.4948], ["Se", "4a", 0.1995, 0.2632, 0.0634], ["Se", "4a", 0.2034, 0.0186, 0.8032], ["Se", "4a", 0.2287, 0.4793, 0.3331], ["Se", "4a", 0.3962, 0.2323, 0.6213], ["Se", "4a", 0.4631, 0.2473, 0.3029]]}}, "measured": ["Measured at an unlisted temperature: a = 12.621 Å, b = 7.379 Å, c = 12.580 Å and β = 109.70° (Yin et al., Inorganic Chemistry, 2012; COD 4329225). The relaxed volume is 2.4% larger. In the measured cell, the relaxed fractional coordinates put every atom within 0.13 Å of its measured place."], "notes_on_the_results": {"notes": ["Relaxed Li₂In₂SiSe₆: space group Cc, 22 atoms in the primitive cell, 25.67 Å³ per atom, 4.38 g/cm³", "Neighbours: Li1 has 4 Se (1 at 2.63, 1 at 2.65 and 2 at 2.66 Å) [LiSe₄, with angles of 87 to 122°]. Li2 has 4 Se at 2.64 to 2.74 Å [LiSe₄, with angles of 88 to 122°]. In1 and In2 have 4 Se at 2.60 to 2.64 Å [InSe₄ tetrahedron, angles 92 to 118°]. Si has 4 Se (1 at 2.25, 2 at 2.26 and 1 at 2.27 Å) [SiSe₄ tetrahedron, angles 104 to 116°]. Se1 and Se5 have 2 In at 2.60 to 2.61 Å and 2 Li at 2.65 to 2.67 Å. Se2, Se3, Se4 and Se6 have 1 Si at 2.25 to 2.27 Å, 1 In at 2.61 to 2.64 Å and 1 Li at 2.63 to 2.74 Å. The shortest Li–Si distance is 3.67 Å, In–Si 3.70 Å and In–In 3.88 Å.", "DFT ends in this structure both from the starting structure and from a learned potential's guess.", "Formation energy: −0.871 eV per atom, from bcc Li (space group Im-3m), tetragonal In (space group I4/mmm), Si (space group Fd-3m) and trigonal Se (space group P3_121).", "Magnetism: no moments survive from a start with parallel spins.", "Band gap (SCAN): 1.93 eV, direct, at Γ."]}, "run_times": {"this_calculation": ["The learned potential PET-MAD, first guess at the structure, which DFT may not use (22 atoms): 19 s on 4 vCPUs (AMD EPYC).", "VASP, SCAN single point, 3 runs (22 atoms): from 5.1 min (15 k-points, spin-polarised, light settings) to 6.5 min (32 k-points) on 16 vCPUs (Intel Xeon), summing to 18 min.", "The learned potential PET-OMat, finite-difference Hessian to precondition DFT's relaxation, 2 runs (22 atoms): 17 s each on 4 vCPUs (AMD EPYC).", "VASP, SCAN relaxation, 2 runs (22 atoms): 10 min (15 k-points, 3 steps) and 15 min (9 k-points, 5 steps) on 16 vCPUs (Intel Xeon).", "VASP, SCAN single point with band energies (22 atoms, 18 k-points, bands at 59 k-points): 21 min on 16 vCPUs (Intel Xeon).", "Together these used 17 vCPU-hours."]}}